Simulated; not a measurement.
{"formula": "LaOSe", "space_group": "Cmce", "property": "band gap", "method": {"name": "HSE06, without phonons or spin–orbit coupling, but for the values that name the coupling", "program": "dft", "known_error": "In our tests on 150 semiconductors to which it gave 1 to 4 eV, HSE06 missed the measured gap by 0.3 eV on average, and was up to about 1 eV too narrow in ionic ones."}, "notes": ["HSE06's band edges were sought on its k-mesh, at points where the ground state's bands lie at or near their edges, and where its own levels pointed to a narrower gap. So a place that symmetry doesn't fix is usually taken from those bands, and is only rough.", "Coordinates of k are in the reciprocal axes of the conventional cell."], "values": {"band_gap_eV": 1.39, "gap_type": "indirect", "valence_top_at": "zone-boundary point k = (1, 0, 0)", "conduction_bottom_at": "near k = (0.97, 0.26, 0.25)", "least_direct_gap_eV": 2.27, "least_direct_gap_at": "near k = (0.99, 0.2, 0.2)", "band_gap_with_spin_orbit_eV": 1.38}, "structure": {"cell": {"a": 13.621, "b": 6.086, "c": 6.082}, "sites": [["La", "8d", 0.1666, 0, 0], ["O", "8e", 0.25, 0.2432, 0.25], ["Se", "8f", 0, 0.1385, 0.6392]], "relaxed_in": "r²SCAN", "starting_structure": "a calculated one, made by putting other elements into a structure from the Materials Project or the Crystallography Open Database and relaxing it with the learned potential PET-OMat"}, "ground_state": {"method": "r²SCAN", "program": "dft", "energy_above_hull_meV_per_atom": 29, "band_gap_eV": 0.92, "magnetic_order": "none"}, "notes_on_the_results": {"notes": ["The gap with spin–orbit coupling is HSE06's, less the 0.01 eV that the coupling takes from the gap in r²SCAN on this structure."]}, "run_times": {"this_property": ["HSE06 single point with band energies (12 atoms, 90 k-points, bands at 8 k-points): 41 s on 16 vCPUs (AMD EPYC).", "r²SCAN+SOC single point with band energies (12 atoms, 64 k-points, with a search for the band edges over many further k-points): 80 s on 16 vCPUs (AMD EPYC).", "Together these used 32 vCPU-minutes.", "Of these, the runs added for a study of the band edges with spin–orbit coupling (methods run: r²SCAN+SOC) used 21 vCPU-minutes.", "A calculation may also rest on runs that weren't added for it."]}}